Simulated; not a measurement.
{"formula": "SrV6O11", "space_group": "P6_3/mmc", "property": "surface energy and work function", "of": {"face": "(1 0 -1 1)", "terminations": ["half a plane of O, with V at 0.44 Å beneath it as cut", "half a plane of O, with V at 0.48 Å and VO4 at 0.76 Å beneath it as cut"]}, "method": {"name": "r²SCAN on a slab", "program": "dft", "known_error": "In our r²SCAN tests on four faces of Fe and Ni, work functions were 0.25 to 1.0 eV too low, and Fe's mean surface energy matched measurement; other magnets' are untested."}, "notes": ["Those differ slightly, which adds to the error of any difference between the runs, and can by itself fail a check.", "The slab was started in the crystal's magnetic order, and no other was tried at the face.", "The surface stress is rough: in our test on one face of a metal, it went from 0.8 to 1.9 N/m with the mesh and the thickness.", "The moments are sizes, for each element's outermost atoms, however deep those lie. Each is within a sphere whose radius is about 0.4 of its atom's shortest bond, so a change in that bond at the face changes the value by that alone.", "The cut leaves half of one plane on each side, and a face that ends in a whole plane can have very different values.", "The cut breaks 17.3 V–O (1.83 to 2.02 Å) and 7.4 Sr–O (2.73 to 2.90 Å) bonds per nm², for the two new faces together.", "The slab's two sides differ, so its energy and stress are their means, and any pair of numbers is in the order of the terminations.", "The slab's atoms weren't shaken in DFT, so any distortion that orders the orbitals at the face may have been missed. In our tests with a U on six faces whose ions have a choice of orbitals, shaking lowered two surface energies, by 12 and 23%.", "The slab is bare and stoichiometric. A learned potential (PET-OMat) chose its cut and starting positions, from which r²SCAN relaxed it, with its middle held. A reconstruction may have been missed, and no other thickness was tried.", "The remaining notes are on the crystal's structure and ground state.", "Without a U, r²SCAN can turn an insulating oxide or halide with moments into a metal.", "r²SCAN can give a metal moments that are too large, or that the real one lacks, and can choose the wrong order."], "caution": "Some of these results are doubtful; see the notes after them.", "structure": {"cell": {"a": 5.785, "c": 13.053}, "sites": [["Sr", "2c", "1/3", "2/3", 0.25], ["V", "2d", "1/3", "2/3", 0.75], ["V", "4e", 0, 0, 0.1475], ["V", "6g", 0.5, 0, 0], ["O", "4f", "1/3", "2/3", 0.5864], ["O", "6h", 0.8495, 0.699, 0.25], ["O", "12k", 0.1721, 0.3442, 0.0811]], "relaxed_in": "r²SCAN", "starting_structure": "a measured one from the Crystallography Open Database", "slab": {"atoms": 108, "thickness_A": 14.0, "surface_cell": {"a": 5.79, "b": 14.28, "gamma": 78.3}}}, "values": {"mean_surface_energy_J_per_m2": 1.36, "work_function_eV": [3.73, 4.44], "mean_tensile_surface_stress_averaged_over_directions_N_per_m": 0.4, "outer_atoms_move_out_from_slab_middle_A": [{"O": {"least": -0.09, "greatest": 0.01}}, {"O": -0.16}], "moment_within_spheres_of_topmost_atoms_μB": [{"V": 1.36}, {"V": 0.9}], "their_moment_within_spheres_in_the_crystal_μB": [{"V": 1.34}, {"V": 1.34}]}, "ground_state": {"method": "r²SCAN", "program": "dft", "energy_above_hull_meV_per_atom": 0, "magnetic_order": "ferromagnetic"}, "notes_on_the_results": {"notes": ["Relaxing forms new V–O bonds of 1.90 Å in place of severed ones.", "It moves O atoms by up to 2.3 Å, so the values are of a face that has rearranged, and may no longer end as it was cut.", "In r²SCAN+U (U = 1 eV on V) the crystal has a gap of 0.38 eV. Here it's relaxed and cut without the U, which our slabs keep only for closed shells, or for magnets with a clear gap. The slab's d or f electrons may still have settled in other orbitals than the crystal's, which isn't checked directly.", "The remaining notes are on the crystal's structure and ground state.", "The crystal's relaxation began in space group P6_3mc with 36 atoms in the primitive cell, and ended within 0.03 Å of the higher symmetry of space group P6_3/mmc.", "Learned potentials relaxed some other structures of this formula and put them higher, and DFT didn't calculate them, so one may still be lower.", "The V ions lie on a symmetry axis and, by a rough count from the net moment, may have their d level partly filled, and no run started from a Jahn–Teller distortion that alternates from ion to ion. So r²SCAN could have missed a gap that needs such a distortion, or an order of the orbitals or charges."]}, "run_times": {"this_property": ["The learned potential PET-OMat, first guess at the structure, which DFT may not use (36 atoms): 9 s on 4 vCPUs (Intel Xeon).", "The learned potential PET-OMat, screening and relaxations of candidate slabs, 6 runs: from 8 s (at most 96 atoms) to 6.8 min (at most 163 atoms, 7 faces) on 16 vCPUs (AMD EPYC), summing to 16 min.", "r²SCAN relaxation in a fixed cell, 3 runs (spin-polarised, cell with vacuum): from 77 s (36 atoms, 49 k-points, 8 steps) to 20 min (108 atoms, 21 k-points, 14 steps) on 16 vCPUs (AMD EPYC), summing to 34 min.", "r²SCAN single point, 3 runs (36 atoms, spin-polarised): from 73 s (100 k-points, cell with vacuum) to 6.0 min (650 k-points) on 16 vCPUs (AMD EPYC), summing to 8.4 min.", "r²SCAN single point, 3 runs (108 atoms, spin-polarised, cell with vacuum): from 6.9 min to 12 min (both of those: 50 k-points) on 32 vCPUs (AMD EPYC), summing to 27 min.", "r²SCAN relaxation in a fixed cell, unfinished, 2 runs (108 atoms, 21 k-points, spin-polarised, cell with vacuum): 8.3 h each on 16 vCPUs (AMD EPYC).", "r²SCAN relaxation in a fixed cell (108 atoms, 21 k-points, spin-polarised, cell with vacuum, 16 steps): 8.1 h on 16 vCPUs (AMD EPYC).", "r²SCAN single point (36 atoms, 560 k-points, spin-polarised): 48 min on 16 vCPUs (AMD EPYC).", "Together these used 440 vCPU-hours.", "These runs were for 6 cuts of its faces together."]}}